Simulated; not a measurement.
{"formula": "LiNb3O8", "space_group": "P2_1/c", "property": "the electronic and static permittivities, Born charges and optical vibrations at Γ", "method": {"name": "the dielectric response, starting from the crystal as relaxed in r²SCAN+D4", "program": "our DFT code", "run_in": "r²SCAN+D4", "as_run": ["Our DFT code calculated the response to a field by perturbation theory in r²SCAN, and the vibrations at Γ from displacements in r²SCAN+D4, for the relaxed crystal."], "by_quantity": ["birefringence: r²SCAN, of the electrons alone, at long wavelengths; in size", "electronic permittivity: r²SCAN", "refractive index: r²SCAN, of the electrons alone, at long wavelengths"], "in_general": "Perturbation theory gives the electronic permittivity and, except in most magnets, the Born charges. Where it can't take the ground state's functional, another stands in. Harmonic vibrations give the ions' part. Against measurements, r²SCAN's electronic permittivity was typically 5% off (HSE06's 2%), at worst 31% high or 66% low, and the top frequency 3%. Across 120 crystals, r²SCAN's static permittivity was typically 4% off below 20, and 21% above. Our DFT code gives the electrons' response and force constants. A repeat uses VASP. Our own scripts take slopes where runs give only forces or Berry phases, impose symmetry and sum rules, find the modes, and apply Gonze and Lee's formulas."}, "notes": ["Our DFT code calculated the response to a field by perturbation theory in r²SCAN, and the vibrations at Γ from displacements in r²SCAN+D4, for the relaxed crystal."], "values": {"electronic_permittivity": "5.18 (in r²SCAN)", "static_permittivity": 33.8, "refractive_index": "2.275 (in r²SCAN)", "birefringence": "0.104 (in r²SCAN)", "lowest_optical_vibration_at_Γ_in_cm⁻¹": 61, "highest_vibration_at_Γ_without_the_longitudinal_shift_in_cm⁻¹": 906, "highest_vibration_at_Γ_with_the_longitudinal_shift_in_cm⁻¹": 914}, "structure": {"cell": {"a": 7.468, "b": 5.011, "c": 15.287, "beta": 107.37}, "sites": [["Li", "4e", 0.2392, 0.2429, 0.0793], ["Nb", "4e", 0.0194, 0.7426, 0.1648], ["Nb", "4e", 0.2515, 0.7461, 0.426], ["Nb", "4e", 0.4908, 0.2342, 0.3313], ["O", "4e", 0.0014, 0.0641, 0.0984], ["O", "4e", 0.0857, 0.5828, 0.784], ["O", "4e", 0.1478, 0.0682, 0.4515], ["O", "4e", 0.237, 0.5961, 0.1551], ["O", "4e", 0.2778, 0.0802, 0.845], ["O", "4e", 0.3529, 0.6014, 0.5398], ["O", "4e", 0.4133, 0.0682, 0.2174], ["O", "4e", 0.4618, 0.5775, 0.8999]], "relaxed_in": "r²SCAN+D4", "starting_structure": "a measured one from the Crystallography Open Database"}, "notes_on_the_results": {"notes": ["Electronic permittivity ε∞, with the ions held: 5.40 along b, and from 4.93 to 5.21 in the plane of a and c, with a mean of 5.18. Well below the gap and above the vibrations, the mean gives a refractive index of 2.275, and the birefringence is 0.104.", "Born charges in e, as means over directions, with their range over an element's sites: Li +1.34, Nb +6.26 to +7.42, O −2.80 to −2.46.", "Static permittivity, with the ions free and the cell held: 37.0 along b, and from 23.9 to 40.5 in the plane of a and c, with a mean of 33.8. Of the 28.6 that the ions add to the mean, 3.04 comes from the vibration at 224 cm⁻¹ (kinetic energy 49% O, 33% Nb and 18% Li), 2.98 from that at 81 cm⁻¹ (86% Nb and 12% O) and 2.29 from that at 236 cm⁻¹ (57% O, 28% Nb and 15% Li). The polar vibrations' mean frequency, weighted by what each adds and taken over inverse squares, is 173 cm⁻¹.", "Optical vibrations at Γ, without the longitudinal shift, run from 61 to 906 cm⁻¹, and number 141. The lowest one's kinetic energy is 79% Nb and 20% O, and the highest one's 95% O. With the field that a long polar wave brings, the highest frequency in any direction is 914 cm⁻¹."]}, "run_times": {"this_calculation": ["Our DFT code, r²SCAN+D4 finite-difference Γ-point phonons with their ground state (48 atoms, 18 k-points): 6.7 min on 16 vCPUs (AMD EPYC).", "Our DFT code, r²SCAN DFPT permittivity and Born charges with their ground state (48 atoms, 18 k-points, 18-point k-mesh for the density and further k-points of its own for the field's response): 40 s on 16 vCPUs (AMD EPYC).", "Together these used 2.0 vCPU-hours."]}}